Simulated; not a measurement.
{"formula": "La(TeO3)Cl", "space_group": "Pnma", "property": "relaxed structure and formation energy", "method": {"name": "r²SCAN", "program": "dft", "known_error": "On oxides and halides in our tests, it missed measured formation enthalpies by 0.07 eV per atom and volumes by 1% on average. Its competing phases and elements may have used any of our builds. Put on one zero, their energies agreed within 0.13 meV per atom in nine of ten, but about one magnetic run in fifty ended in another state."}, "notes": ["A learned potential took the relaxation's first steps, and DFT finished it. No distortion of lower symmetry was looked for, except any that an order of spins or orbitals brings, so the crystal may be unstable against one.", "The values with spin–orbit coupling rest on a further run, with no atom moved. All the others leave it out.", "The hull is built from a list of measured and predicted phases of these elements, in the same method. Most of those were relaxed by a learned potential and then loosely by DFT, which in a few left the potential's cell as it was.", "A label such as O1 counts that element's sites, in the structure's order.", "The formation energy is relative to double hcp La, trigonal Te, Cl₂ molecules and O₂ molecules.", "Our list of phases has no other structure of this formula, so none was compared.", "The gap in r²SCAN is typically 20 to 30% too narrow, by our tests."], "structure": {"cell": {"a": 7.561, "b": 7.374, "c": 9.514}, "sites": [["La", "4c", 0.1061, 0.25, 0.0371], ["Te", "4c", 0.1879, 0.25, 0.6284], ["Cl", "4c", 0.4509, 0.25, 0.18], ["O", "4c", 0.2433, 0.25, 0.8179], ["O", "8d", 0.1516, 0.5715, 0.0661]], "relaxed_in": "r²SCAN", "before_relaxation": {"source": "a guess, made by putting other elements into another crystal's structure, and relaxing or resizing it with learned potentials", "space_group": "Pnma", "cell": {"a": 7.617, "b": 7.371, "c": 9.487}, "sites": [["La", "4c", 0.1033, 0.25, 0.038], ["Te", "4c", 0.1884, 0.25, 0.6283], ["Cl", "4c", 0.4461, 0.25, 0.1804], ["O", "4c", 0.2426, 0.25, 0.8193], ["O", "8d", 0.1502, 0.5716, 0.0658]]}}, "values": {"formation_energy_eV_per_atom": -2.324, "energy_above_hull_meV_per_atom": 0, "cohesive_energy_eV_per_atom": 4.99, "band_gap_eV": 4.47, "gap_is_direct": false, "least_direct_gap_eV": 4.52, "density_g_per_cm3": 4.38, "volume_Å3_per_atom": 22.1, "magnetic_order": "none", "formation_energy_with_spin_orbit_eV_per_atom": -2.316, "band_gap_with_spin_orbit_eV": 4.43, "least_direct_gap_with_spin_orbit_eV": 4.48, "dimensions_of_bonding": 3, "is_polar": false, "nearest_neighbours_Å": {"Te–O": 1.85, "La–O": 2.33, "La–Cl": 2.94}, "neighbours": {"La": "5 O (1 at 2.33, 2 at 2.41 and 2 at 2.55 Å) and 2 Cl at 2.94 Å [LaO₅Cl₂ pentagonal bipyramid]", "Te": "3 O (1 at 1.85 and 2 at 1.89 Å) [TeO₃ trigonal pyramid]", "Cl": "2 La at 2.94 Å (141° apart)", "O1": "1 Te at 1.85 Å and 1 La at 2.33 Å", "O2": "1 Te at 1.89 Å and 2 La at 2.41 and 2.55 Å"}, "lowest_mixture_of_other_formulas": [{"formula": "LaTe2O5Cl", "space_group": "P-1", "share_of_atoms": 0.75, "formation_energy_eV_per_atom": -1.919, "structure_is_by_analogy": true}, {"formula": "LaOCl", "space_group": "P4/nmm", "share_of_atoms": 0.25, "formation_energy_eV_per_atom": -3.51, "structure_is_from": "the Materials Project"}], "energy_above_that_mixture_meV_per_atom": -7}, "notes_on_the_results": {"notes": ["Through its 2 Cl and 5 O, La shares edges with 2 La and 1 Te, and corners with 2 La and 3 Te. Through its 3 O, Te shares an edge with 1 La, and corners with 3 La.", "The relaxed crystal is itself among the listed phases, one built by analogy with a form of HoTeClO₃.", "No moments survive from a start with parallel spins.", "The band gap is indirect, from Γ to the zone-boundary point k = (0.5, 0.5, 0.5). The least direct gap lies at a point near k = (0, 0.28, 0). Here k is in the reciprocal axes of the conventional cell."]}, "run_times": {"relaxation_and_ground_state": ["The learned potential PET-MAD, first guess at the structure, which DFT may not use (24 atoms): 12 s on 4 vCPUs (AMD EPYC).", "r²SCAN single point, 2 runs (24 atoms): 36 s (18 k-points) and 47 s (3×3×3 k-mesh, spin-polarised) on 4 vCPUs (Intel Xeon).", "r²SCAN single point (24 atoms, 72 k-points): 28 s on 16 vCPUs (Intel Xeon).", "r²SCAN relaxation (24 atoms, 3×3×3 k-mesh, 6 steps): 16 s on 16 vCPUs (Intel Xeon).", "r²SCAN single point with band energies, 2 runs (24 atoms, 3×3×3 k-mesh): 23 s (bands at 22 k-points) and 30 s (bands at 43 k-points) on 16 vCPUs (Intel Xeon).", "r²SCAN single point with band energies (24 atoms, 3×3×3 k-mesh, bands at 7 k-points): 36 s on 4 vCPUs (Intel Xeon).", "r²SCAN+SOC single point with band energies (24 atoms, 18 k-points, bands at 16 k-points): 44 s on 16 vCPUs (Intel Xeon).", "Together these used 46 vCPU-minutes."]}}